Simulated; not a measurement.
{"formula": "Ag3PO4", "space_group": "P-43n", "property": "relaxed structure and ground state", "method": {"name": "PBEsol", "program": "VASP 6.6.1", "in_general": "The crystal is relaxed with density functional theory in VASP, a plane-wave PAW code, using PBEsol, a GGA functional, with spin. DFT starts from a learned potential's guess (PET-MAD or PET-OMat) where that lies near the starting structure, and from the starting structure too where the guess goes far. A few collinear magnetic orders are tried wherever a moment survives, and the relaxation keeps the starting symmetry unless such an order lowers it. All this is at 0 K, for perfectly ordered crystals, without zero-point energy, spin–orbit coupling, a Hubbard U or long-range dispersion forces. VASP gives the energies, forces and stresses, and our own optimiser moves the atoms and the cell, with the stress corrected for the finite cutoff."}, "structure": {"cell": {"a": 5.977}, "sites": [["Ag", "6c", 0.25, 0.5, 0], ["P", "2a", 0, 0, 0], ["O", "8e", 0.1507, 0.1507, 0.1507]], "relaxed_in": "PBEsol", "starting_structure": "a measured one from the Crystallography Open Database", "before_relaxation": {"space_group": "P-43n", "cell": {"a": 6.026}, "sites": [["Ag", "6c", 0.25, 0.5, 0], ["P", "2a", 0, 0, 0], ["O", "8e", 0.1486, 0.1486, 0.1486]]}}, "values": {"volume_Å3_per_atom": 13.34, "density_g_per_cm3": 6.51, "formation_energy_eV_per_atom": -1.059, "band_gap_eV": 0.07, "least_direct_gap_eV": 0.19, "magnetic_order": "none"}, "measured": ["Measured at an unlisted temperature: a = 6.026 Å (Masse et al., Zeitschrift für Kristallographie 144, 76, 1976; COD 1007043). The relaxed volume is 2.4% smaller. In the measured cell, the relaxed fractional coordinates put every atom within 0.03 Å of its measured place."], "notes_on_the_results": {"notes": ["Relaxed Ag₃PO₄: space group P-43n, 16 atoms in the primitive cell, 13.34 Å³ per atom, 6.51 g/cm³", "Neighbours: Ag has 4 O at 2.35 Å and 2 Ag at 2.99 Å [AgO₄, with angles of 94 and 151°]. P has 4 O at 1.56 Å. O has 1 P at 1.56 Å and 3 Ag at 2.35 Å.", "Formation energy: −1.059 eV per atom, from fcc Ag (space group Fm-3m), black P (space group Cmce; measured enthalpies start from red P or else from white P, which lies higher) and O₂ molecules.", "Magnetism: no moments. No lower state came from starting with parallel or opposed spins.", "Band gap (PBEsol): 0.07 eV, indirect, from M to Γ. The least direct gap is 0.19 eV, at Γ."]}, "run_times": {"this_calculation": ["VASP, PBEsol single point, 11 runs: from 34 s (16 atoms, 54 k-points, light settings) to 6.8 min (32 atoms, 54 k-points, spin-polarised, light settings) on 32 vCPUs, summing to 18 min.", "The learned potential PET-OMat, finite-difference Hessian to precondition DFT's relaxation (16 atoms): 10 s on 4 vCPUs (AMD EPYC).", "VASP, PBEsol relaxation (16 atoms, 54 k-points, 3 steps): 1.9 min on 32 vCPUs (AMD EPYC).", "VASP, PBEsol single point with band energies (16 atoms, 256 k-points, bands at 42 k-points): 77 s on 32 vCPUs (Intel Xeon).", "Together these used 11 vCPU-hours."]}}